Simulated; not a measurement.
{"formula": "Se2S", "space_group": "C2", "property": "shifts of the vibrations at Γ with pressure", "method": {"name": "harmonic modes at Γ, from force constants by displacements in r²SCAN+rVV10, in cells with 2% less and more volume, with the shape and atoms relaxed", "program": "The DFT code, with our own scripts for the modes and their slopes", "known_error": "In our tests on 14 insulators without moments, half of 62 measured slopes, all under 10 cm⁻¹ per GPa, were met within 0.4, and nine in ten within 1.1."}, "notes": ["A Grüneisen parameter is −d ln ν/d ln V, and a slope is that times the frequency over the bulk modulus, both at zero pressure and 0 K.", "In our tests, two codes' Grüneisen parameters differed by up to 0.15 for lines above 170 cm⁻¹, and mostly by up to 0.4 for those from 90 to 150, and none under 90 was compared. For a line near 90 cm⁻¹ that pressure softens fast, they were −5.9 and −4.4.", "Polar modes are taken at their transverse frequencies.", "The cell's angles change too, so the axes' changes needn't add up to the volume's.", "The remaining notes are on the crystal's structure and ground state.", "The gap in r²SCAN+rVV10 is typically 20 to 30% too narrow, by our tests."], "caution": "Some of these results are doubtful; see the notes after them.", "structure": {"cell": {"a": 7.286, "b": 4.447, "c": 4.825, "beta": 90.69}, "sites": [["Se", "4c", 0.1148, 0, 0.3256], ["S", "2a", 0, 0.3068, 0]], "relaxed_in": "r²SCAN+rVV10", "starting_structure": "a calculated one from the Alexandria database"}, "values": {"highest_mode_slope_cm-1_per_GPa": -9.9, "highest_mode_gruneisen_parameter": -0.4, "least_gruneisen_parameter_of_modes_from_50_cm-1": -0.4, "modes": [{"frequency_cm-1": 113, "symmetry": "B", "allowed_in": "Raman and infrared", "gruneisen_parameter": 1.8, "slope_cm-1_per_GPa": 15.1, "kinetic_energy_and_motion": "Se 87%"}, {"frequency_cm-1": 164, "symmetry": "A", "allowed_in": "Raman and infrared", "gruneisen_parameter": 0.5, "slope_cm-1_per_GPa": 5.7, "kinetic_energy_and_motion": "Se 88%"}, {"frequency_cm-1": 189, "symmetry": "B", "allowed_in": "Raman and infrared", "gruneisen_parameter": 0.61, "slope_cm-1_per_GPa": 8.6, "kinetic_energy_and_motion": "S 72%, Se 28%"}, {"frequency_cm-1": 230, "symmetry": "A", "allowed_in": "Raman and infrared", "gruneisen_parameter": -0.18, "slope_cm-1_per_GPa": -3.1, "kinetic_energy_and_motion": "Se 100%; stretches Se–Se"}, {"frequency_cm-1": 329, "symmetry": "B", "allowed_in": "Raman and infrared", "gruneisen_parameter": -0.17, "slope_cm-1_per_GPa": -4.3, "kinetic_energy_and_motion": "S 81%, Se 19%; stretches Se–S"}, {"frequency_cm-1": 331, "symmetry": "A", "allowed_in": "Raman and infrared", "gruneisen_parameter": -0.4, "slope_cm-1_per_GPa": -9.9, "kinetic_energy_and_motion": "S 71%, Se 29%; stretches Se–S"}], "bulk_modulus_GPa": 13, "percent_change_of_axes_for_1_percent_of_volume": {"a": 0.47, "b": 0.59, "c": -0.07}}, "ground_state": {"method": "r²SCAN+rVV10", "program": "dft", "energy_above_hull_meV_per_atom": 35, "magnetic_order": "none"}, "notes_on_the_results": {"notes": ["Those differ slightly, which adds to the error of any difference between the runs, and can by itself fail a check.", "A separate calculation of its harmonic spectrum, by frozen waves, found no imaginary mode at its own wavevectors.", "The remaining notes are on the crystal's structure and ground state.", "The crystal's relaxation began in space group P1 with 3 atoms in the primitive cell, and ended within 0.03 Å of the higher symmetry of space group C2."]}, "run_times": {"this_property": ["r²SCAN+rVV10 relaxation in a fixed cell, 11 runs (3 atoms, 504 k-points): from 9 s (1 step) to 20 s (4 steps) on 16 vCPUs (AMD EPYC), summing to 2.5 min.", "r²SCAN+rVV10 finite-difference Γ-point phonons with their ground state, 2 runs (3 atoms, 210 k-points): 31 to 72 s each on 16 vCPUs (Intel Xeon).", "r²SCAN+rVV10 finite-difference Γ-point phonons with their ground state (3 atoms, 210 k-points): 3.5 min on 16 vCPUs (Intel Xeon).", "Together these used 2.1 vCPU-hours."]}}